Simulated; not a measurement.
{"formula": "ZrNiRhZn", "space_group": "I-4m2", "property": "optical response and colour of a metal", "method": {"name": "r²SCAN", "program": "dft", "known_error": "In our tests on 21 metals, its reflectance near 633 nm missed the measured one by 4 percentage points in the median, but by 19 to 28 in copper, TiN and AuAl₂, and in an earlier test by 38 in VN."}, "notes": ["The spectrum is that of independent particles, without local fields or spin–orbit coupling. The free electrons' damping isn't calculated, but taken as 0.1 eV. The transitions between bands are smeared by 0.1 eV, and their lifetimes, which would smooth peaks and dips, are left out.", "A reflectance is a flat surface's at normal incidence, and the colour is that of its mirror reflection in daylight. They and ε are means over polarisations. The film is free-standing and has that mean ε, and the sunlight is AM1.5G. The sphere is far smaller than the wavelength, and a value for a range is a mean over photon energy. The dip is the lowest clear local minimum from 390 to 750 nm, and its place is only rough.", "The lowest plasmon is taken as the first energy at which ε₁ rises through zero with an ε₂ under 2, or under 5 if that zero is sharp. The strongest peak of energy loss can lie far higher. Over 8 eV ε₁ often grazes zero, so the plasmon can be many eV wide, and another zero could have counted. Its energy hasn't been tested against measurement."], "structure": {"cell": {"a": 4.084, "c": 7.03}, "sites": [["Zr", "2a", 0, 0, 0], ["Ni", "2c", 0, 0.5, 0.25], ["Rh", "2d", 0, 0.5, 0.75], ["Zn", "2b", 0, 0, 0.5]], "relaxed_in": "r²SCAN", "starting_structure": "a calculated one from the Alexandria database"}, "values": {"unscreened_plasma_energy_of_free_electrons_eV": 4.61, "least_unscreened_plasma_energy_over_polarisations_eV": 2.72, "polarisation_of_plasmon_and_onset": "along c", "lowest_plasmon_eV": 14.54, "interband_onset_eV": null, "reflectance_percent": {"450 nm": 52, "550 nm": 49, "633 nm": 50, "650 nm": 51}, "permittivity_at_633_nm": {"ε1": 1.7, "ε2": 20}, "dip_in_reflectance": {"wavelength_nm": 520, "reflectance_percent": 48}, "interband_ε2": {"0.5 eV": 21, "0.75 eV": 33, "1 eV": 34, "1.25 eV": 27, "1.5 eV": 26, "2 eV": 19, "3 eV": 17, "5 eV": 12}, "colour_CIELAB": {"L*": 76, "a*": 3, "b*": -3, "C*": 4}, "sunlight_absorbed_by_an_opaque_piece_percent": 42, "daylight_through_a_10_nm_film_percent": 24, "width_of_hyperbolic_range_eV": 0.0, "absorption_of_a_small_sphere_in_water_um2_per_um3": {"400 to 700 nm": 13, "700 to 1350 nm": 5.0}, "mean_interband_ε2_from_800_to_2500_nm": 29}, "ground_state": {"method": "r²SCAN", "program": "dft", "energy_above_hull_meV_per_atom": 52, "magnetic_order": "none"}, "notes_on_the_results": {"notes": ["The free electrons' plasma energy is 4.61 eV (2.7 across c and 7.0 along c). The plasmon is given for light polarised along c, where the crystal conducts best. That polarisation's ε₁ first rises through zero at 1.83 eV, but with an ε₂ of 10 that is too damped to count as a plasmon. The lowest zero that is sharp, or has little loss, is the plasmon at 14.54 eV.", "Up to 8 eV, the mean ε₂ of the transitions between bands has a local peak of 35 at 0.9 eV. For light polarised along c, the ε₂ of the transitions between bands is already over 1 at 0.3 eV, the lowest energy that is looked at, so no onset is given. A clear window, in which it stays under 1 just above the plasmon, is looked for only where the plasmon lies under 5 eV.", "At 633 nm, by axis, ε is 0.59 + 24i across c and 3.9 + 11i along c. Depending on the polarisation, it reflects 56% across c and 38% along c, a contrast of 18 points.", "The absorption of a small sphere of it in water has no strong, clear peak between 0.5 and 5 eV, but rises to 46 μm² per μm³ by 5 eV. The sphere's plasmon needs ε₁ near −3.5 and a small ε₂.", "From 0.39 eV to 1.82 eV, ε₁ is negative for one polarisation and positive for another, and that is the widest of several such stretches. But to count as hyperbolic it has to be larger in size than ε₂ in both, and no such range is 0.05 eV wide. Within that stretch it comes nearest at 0.64 eV, where ε is 29 + 31i across c and −82 + 38i along c."]}, "run_times": {"this_property": ["r²SCAN single point with independent-particle optics (4 atoms, 972 k-points, 486-point k-mesh for the optics, 64 bands, k·p interpolation between the k-points): 35 s on 4 vCPUs (AMD EPYC)."]}}